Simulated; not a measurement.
{"formula": "K3Y2InSe6", "space_group": "C2/m", "property": "relaxed structure and formation energy", "method": {"name": "r²SCAN+rVV10", "program": "dft"}, "notes": ["A learned potential took the relaxation's first steps, and DFT finished it. No distortion of lower symmetry was looked for, except any that an order of spins or orbitals brings, so the crystal may be unstable against one.", "The hull is built from a list of measured and predicted phases of these elements, in the same method. Most of those were relaxed by a learned potential and then loosely by DFT, which in a few left the potential's cell as it was.", "In our tests the cohesive energies of 22 transition metals missed by 0.4 eV per atom on average, and a compound carries its elements' errors in proportion.", "A label such as K1 counts that element's sites, in the structure's order.", "The formation energy is relative to bcc K, hcp Y (ferromagnetic in r²SCAN+rVV10, unlike the real metal; the moments lower that metal by about 40 meV per Y atom), fcc In and trigonal Se.", "Our list of phases has no other structure of this formula, so none was compared.", "The gap in r²SCAN+rVV10 is typically 20 to 30% too narrow, by our tests."], "values": {"formation_energy_eV_per_atom": -1.705, "energy_above_hull_meV_per_atom": 37, "cohesive_energy_eV_per_atom": 4.23, "band_gap_eV": 1.81, "gap_is_direct": false, "least_direct_gap_eV": 1.93, "density_g_per_cm3": 4.35, "volume_Å3_per_atom": 28.09, "magnetic_order": "none", "dimensions_of_bonding": 3, "is_polar": false, "nearest_neighbours_Å": {"In–Se": 2.81, "Y–Se": 2.88, "K–Se": 3.25}, "neighbours": {"K1": "6 Se (4 at 3.25 and 2 at 3.31 Å) [KSe₆ octahedron, angles 77 to 103°]", "K2": "6 Se (2 at 3.25, 2 at 3.26 and 2 at 3.29 Å) [KSe₆ octahedron, angles 77 to 102°]", "Y": "6 Se at 2.88 Å [YSe₆ octahedron, angles 85 to 93°]", "In": "6 Se at 2.81 Å [InSe₆ octahedron]", "Se1": "1 In at 2.81 Å, 2 Y at 2.88 Å and 3 K (2 at 3.26 and 1 at 3.31 Å)", "Se2": "1 In at 2.81 Å, 2 Y at 2.88 Å and 3 K (2 at 3.25 and 1 at 3.29 Å)"}, "lowest_mixture_of_other_formulas": [{"formula": "KYSe2", "space_group": "R-3m", "share_of_atoms": 0.667, "formation_energy_eV_per_atom": -2.06, "structure_is_by_analogy": true}, {"formula": "KInSe2", "space_group": "I4/mcm", "share_of_atoms": 0.333, "formation_energy_eV_per_atom": -1.109, "structure_is_by_analogy": true}], "energy_above_that_mixture_meV_per_atom": 37}, "structure": {"cell": {"a": 7.169, "b": 12.42, "c": 7.941, "beta": 107.54}, "sites": [["K", "2a", 0, 0, 0], ["K", "4g", 0, 0.3319, 0], ["Y", "4h", 0, 0.1665, 0.5], ["In", "2d", 0, 0.5, 0.5], ["Se", "4i", 0.243, 0, 0.7062], ["Se", "8j", 0.2315, 0.337, 0.7057]], "relaxed_in": "r²SCAN+rVV10", "before_relaxation": {"source": "a calculated one from the Alexandria database", "space_group": "C2/m", "cell": {"a": 7.252, "b": 12.562, "c": 8.07, "beta": 107.44}, "sites": [["K", "2a", 0, 0, 0], ["K", "4g", 0, 0.3325, 0], ["Y", "4h", 0, 0.1665, 0.5], ["In", "2d", 0, 0.5, 0.5], ["Se", "4i", 0.2408, 0, 0.704], ["Se", "8j", 0.2315, 0.3364, 0.7038]]}}, "notes_on_the_results": {"notes": ["Through its 6 Se, Y shares edges with 3 Y and 3 In. Through its 6 Se, In shares edges with 6 Y. That count leaves out K.", "The KInSe₂ in the mixture lies 14 meV per atom below a measured form, which is in space group C2/c (COD 1526917).", "No moments survive from a start with parallel spins.", "The band gap is indirect, from Γ to a point near k = (0.33, 1, −0.33). The least direct gap lies at Γ. Here k is in the reciprocal axes of the conventional cell."], "on_the_method": {"known_error": "On compounds with a large volume per atom in our tests, it missed measured formation enthalpies by 0.06 eV per atom and volumes by 1.7% on average. Its competing phases and elements may have used any of our builds. Put on one zero, their energies agreed within 0.13 meV per atom in nine of ten, but about one magnetic run in fifty ended in another state."}}, "run_times": {"relaxation_and_ground_state": ["The learned potential PET-MAD, first guess at the structure, which DFT may not use (12 atoms): 9 s on 4 vCPUs (AMD EPYC).", "r²SCAN+rVV10 single point (12 atoms, 30 k-points, spin-polarised): 25 s on 4 vCPUs (Intel Xeon).", "r²SCAN+rVV10 single point (12 atoms, 108 k-points): 13 s on 16 vCPUs (Intel Xeon).", "r²SCAN+rVV10 relaxation (12 atoms, 30 k-points, 5 steps): 7 s on 16 vCPUs (Intel Xeon).", "r²SCAN+rVV10 single point with band energies, 2 runs (12 atoms, 30 k-points): 13 s (bands at 30 k-points) and 15 s (bands at 69 k-points) on 16 vCPUs (Intel Xeon).", "r²SCAN+rVV10 single point with band energies (12 atoms, 30 k-points, bands at 11 k-points): 11 s on 4 vCPUs (Intel Xeon).", "Together these used 16 vCPU-minutes."]}}